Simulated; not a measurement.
{"formula": "K2CrCl3F", "space_group": "Immm", "property": "refractive index and optical absorption", "method": {"name": "r²SCAN+U by independent particles, moved to HSE06's gap, without excitons, local fields, phonons or spin–orbit coupling", "program": "dft", "known_error": "We have no test on magnets, and in our tests on 54 other crystals with direct gaps over 1.2 eV, it missed the refractive index measured below the gap by 3% on average."}, "notes": ["The onsets share the error of HSE06's gap. In our tests on 44 magnetic insulators of 3d metals, HSE06 missed the measured gap, mostly an edge of absorption, by 0.7 eV on average, and was usually too wide.", "The remaining notes are on the crystal's structure and ground state.", "In our tests on five chlorides and bromides, the gap in r²SCAN with a U was up to 1.5 eV too narrow. We have tested no fluoride, whose gap may be several eV too narrow.", "r²SCAN+U can choose the wrong magnetic order, or give one to a crystal that really has none."], "caution": "Some of these results are doubtful; see the notes after them.", "values": {"refractive_index_at_long_wavelengths": 1.63, "electronic_permittivity": 2.67, "refractive_index_at_589_nm": 1.67, "refractive_index_at_589_nm_by_polarisation": {"along a": 1.58, "along b": 1.78, "along c": 1.64}, "birefringence_at_long_wavelengths": 0.15, "birefringence_at_589_nm": 0.205, "abbe_number": 20, "onset_of_direct_absorption_at_1_per_μm_eV": 3.36, "onset_above_band_gap_eV": 0.72, "onset_of_direct_absorption_at_10_per_μm_eV": 3.43, "direct_absorption_at_589_nm_per_μm": 0, "efficiency_of_an_ideal_solar_cell_0.5_μm_thick_by_direct_absorption_percent": 1.4}, "structure": {"cell": {"a": 3.985, "b": 5.074, "c": 16.335}, "sites": [["K", "4i", 0, 0, 0.3515], ["Cr", "2a", 0, 0, 0], ["Cl", "2d", 0.5, 0, 0.5], ["Cl", "4i", 0, 0, 0.16], ["F", "2b", 0, 0.5, 0.5]], "relaxed_in": "r²SCAN+U (U = 1 eV on Cr)", "starting_structure": "a calculated one from the Alexandria database"}, "ground_state": {"method": "r²SCAN+U", "program": "dft", "energy_above_hull_meV_per_atom": 5, "magnetic_order": "antiferromagnetic"}, "notes_on_the_results": {"notes": ["Every transition is moved up by 1.70 eV, which makes the least direct gap 3.36 eV, as in HSE06. The band gap in HSE06 is 2.64 eV, and without phonons nothing is absorbed between the two.", "The transition across r²SCAN+U's least direct gap is weak: its Kane energy 2|p|²/m is 0.10 eV, as a mean over polarisations (0.00 along a, 0.31 along b and 0.00 along c). No transition at that point up to 3.0 eV higher has a mean Kane energy of 1 eV. But absorption is strong just above that gap, so the transition across the least direct gap doesn't describe the edge.", "Some polarisation reaches 1 per μm at 3.36 eV, but from 4.13 to 5.50 eV none does, and only at 6.42 eV do they all. By axis, it is first reached at 6.42 eV along a, 3.36 eV along b and 5.51 eV along c. In between, the strongest absorption falls back to 0.00 per μm, at 4.30 eV.", "Up to 10 eV, the mean ε₂, smoothed by 0.1 eV, has peaks of 1.5 at 3.6 eV, 0.61 at 6.4 eV, 0.79 at 7.4 eV and 2.6 at 9.6 eV.", "Sunlight (AM1.5G) offers 4.6 mA/cm² above the band gap of 2.64 eV, of which a film 500 nm thick on a mirror, with no reflection at its front, absorbs 0.7 by direct transitions. With only the radiative loss of a perfect absorber with that gap, a film's efficiency would be 1.4%. With so indirect a gap a real film also absorbs with a phonon's help, as silicon does, and could be far more efficient. That is as uncertain as the absorption near the edge.", "The shift exceeds the gap that it corrects, so the strength of the absorption near the edge is uncertain. Where that absorption is strong, the index is uncertain too, even at long wavelengths. In a magnet one shift for all transitions is crude, and those within an ion's own shell, which colour many such crystals, are missing.", "A weaker band lies below the main absorption, and the onset at 1 per μm may be either's.", "The remaining notes are on the crystal's structure and ground state.", "The lowest calculated mixture of competing phases rests on the fitted energy of Cr, with which that metal's compounds are usually off by 0.1 eV for each of its atoms, and seldom by over 0.3. Alloys and other metal-rich compounds of Cr are left out in r²SCAN+U, and one of them might lower the mixture."]}, "run_times": {"this_property": ["HSE06 single point with band energies (14 atoms, 30 k-points, bands at 4 k-points, spin-polarised): 26 s on 16 vCPUs (Intel Xeon).", "r²SCAN+U single point with independent-particle optics (14 atoms, 144 k-points, 72-point k-mesh for the optics, 132 bands, k·p interpolation between the k-points, spin-polarised): 62 s on 16 vCPUs (Intel Xeon).", "r²SCAN+U single point with independent-particle optics (14 atoms, 144 k-points, 1 k-point for the optics, 35 empty bands, spin-polarised): 18 s on 16 vCPUs (Intel Xeon).", "Together these used 28 vCPU-minutes."]}}